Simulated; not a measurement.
{"formula": "InCr2Te4", "space_group": "Fd-3m", "property": "magnetic ground state among collinear orders", "method": {"name": "r²SCAN+rVV10", "program": "dft", "known_error": "On metals of V to Ni other than oxides and halides in our tests, it told rightly whether a magnet has a net moment or is an antiferromagnet in 82 of 96, made strong magnets' net moments 14% too large on average, and gave moments to 13 of 22 that have no magnetic order. Its competing phases and elements may have used any of our builds. Put on one zero, their energies agreed within 0.13 meV per atom in nine of ten, but about one magnetic run in fifty ended in another state."}, "notes": ["The moments are spins alone, and a site's is that within a sphere whose radius is about 0.4 of its atom's shortest bond.", "The values with spin–orbit coupling rest on a further run, with no atom moved and the spins started along c. All the others leave it out.", "The polarisation is averaged over about 0.1 eV.", "Moments that are too large can reverse the polarisation's sign, as they do in iron.", "In our tests, without rVV10, r²SCAN made most magnetic metals' net moments too large, a few by over half. A weak moment can be several times too large, and even a large one may not be real."], "caution": "Some of these results are doubtful; see the notes after them.", "structure": {"origin_choice": 2, "cell": {"a": 11.738}, "sites": [["In", "8a", 0.125, 0.125, 0.125], ["Cr", "16d", 0.5, 0.5, 0.5], ["Te", "32e", 0.2641, 0.2641, 0.2641]], "relaxed_in": "r²SCAN+rVV10", "starting_structure": "a calculated one from the Alexandria database"}, "values": {"magnetic_order": "ferromagnetic", "kind_of_order_is_decided_in_this_method": true, "net_moment_μB_per_formula_unit": 6.79, "magnetisation_T": 0.39, "site_moments_μB": {"In": 0.05, "Cr": 3.43, "Te": -0.13}, "spin_polarisation_at_fermi_level_percent": 75, "with_spin_orbit": {"sizes_of_spin_moments_μB": {"Cr": 3.43}, "net_spin_moment_μB_per_formula_unit": 6.78}, "without_it_on_the_same_k_points": {"sizes_of_spin_moments_μB": {"Cr": 3.42}, "net_spin_moment_μB_per_formula_unit": 6.75}, "list_of_orders": [{"order": "parallel spins", "energy_meV_per_magnetic_atom": 0}, {"order": "spins opposed in 1/4 of the Cr–Cr pairs at 4.15 Å and half at 7.19 Å", "energy_meV_per_magnetic_atom": 64}, {"order": "spins opposed in 1/3 of the Cr–Cr pairs at 4.15 Å and 2/3 at 7.19 Å", "energy_meV_per_magnetic_atom": 76}, {"order": "spins opposed in 2/3 of the Cr–Cr pairs at 4.15 Å and 2/3 at 7.19 Å", "energy_meV_per_magnetic_atom": 108}]}, "ground_state": {"method": "r²SCAN+rVV10", "program": "dft", "energy_above_hull_meV_per_atom": 21}, "notes_on_the_results": {"notes": ["By their coarse meshes of k-points, the list's energies can be several meV off.", "This is the lowest state found from five collinear starts. The list's distances and energies, per Cr, are from rougher runs with fewer k-points, on the structure relaxed from parallel spins. With the two compared states relaxed and with the full k-points, the best other state lies 62 meV per Cr higher. The list leaves out further states, from +141 up."]}}